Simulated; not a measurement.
{"formula": "C9H8Br2O", "space_group": "P2_1/c", "property": "refractive index and optical absorption", "method": {"name": "r²SCAN+rVV10 by independent particles, moved to HSE06's gap, without excitons, local fields, phonons or spin–orbit coupling", "program": "dft", "known_error": "In our tests on three crystals of molecules or rare-gas atoms the refractive index was 6 to 9% too high, partly because their relaxed cells are denser than the measured ones."}, "notes": ["The onsets rest on HSE06's gap, which is too narrow in such crystals, and leave out excitons, which lower a real edge and so take back much of that error, or reverse it. In our two tests, that gap lay 0.3 and 0.4 eV above the measured edge of absorption.", "Coordinates of k are in the reciprocal axes of the conventional cell.", "The remaining notes are on the crystal's structure and ground state.", "In a crystal of molecules, the gap in r²SCAN+rVV10 was typically 35 to 45% narrower than by G₀W₀ in our tests."], "values": {"refractive_index_at_long_wavelengths": 1.8, "electronic_permittivity": 3.25, "refractive_index_at_589_nm": 1.84, "refractive_index_at_589_nm_by_polarisation": {"along b": 1.82, "nearly perpendicular to the ab plane": 1.84, "at 3° from a": 1.87}, "birefringence_at_long_wavelengths": 0.048, "birefringence_at_589_nm": 0.053, "abbe_number": 27, "onset_of_direct_absorption_at_1_per_μm_eV": 5.0, "onset_above_band_gap_eV": 0.23, "onset_of_direct_absorption_at_10_per_μm_eV": 5.0, "direct_absorption_at_589_nm_per_μm": 0, "efficiency_of_an_ideal_solar_cell_0.5_μm_thick_by_direct_absorption_percent": 0.0}, "structure": {"cell": {"a": 9.433, "b": 4.771, "c": 19.826, "beta": 95.39}, "sites": [["C", "4e", 0.0369, 0.0547, 0.4051], ["C", "4e", 0.105, 0.0084, 0.3383], ["C", "4e", 0.1572, 0.1704, 0.4542], ["C", "4e", 0.2214, 0.2254, 0.3419], ["C", "4e", 0.2526, 0.1847, 0.9085], ["C", "4e", 0.2943, 0.17, 0.79], ["C", "4e", 0.3598, 0.5099, 0.4249], ["C", "4e", 0.4018, 0.5261, 0.3054], ["C", "4e", 0.4336, 0.6099, 0.3723], ["H", "4e", -0.0154, 0.6307, 0.9225], ["H", "4e", -0.0039, 0.1657, 0.7425], ["H", "4e", 0.1217, 0.1941, 0.9935], ["H", "4e", 0.1533, 0.7017, 0.8422], ["H", "4e", 0.213, -0.0072, 0.48], ["H", "4e", 0.2677, 0.2361, 0.738], ["H", "4e", 0.3852, 0.5818, 0.4765], ["H", "4e", 0.46, 0.6125, 0.2656], ["O", "4e", 0.0114, 0.0213, 0.279], ["Br", "4e", 0.1198, 0.6671, 0.6092], ["Br", "4e", 0.4155, 0.1289, 0.6082]], "relaxed_in": "r²SCAN+rVV10", "starting_structure": "a measured one from the Crystallography Open Database"}, "ground_state": {"method": "r²SCAN+rVV10", "program": "dft", "energy_above_hull_meV_per_atom": 174, "magnetic_order": "none"}, "notes_on_the_results": {"notes": ["Every transition is moved up by 0.79 eV, which makes the least direct gap 5.00 eV, as in HSE06. The band gap in HSE06 is 4.78 eV, and without phonons nothing is absorbed between the two.", "The transition across r²SCAN+rVV10's least direct gap, at a point near k = (0.33, 0.45, −0.5), is allowed: its Kane energy 2|p|²/m is 1.42 eV, as a mean over polarisations. Several states lie at each end, and the Kane energy is summed over those at one end.", "Up to 12 eV, the mean ε₂, smoothed by 0.1 eV, has peaks of 4.0 at 5.7 eV, 1.7 at 7.1 eV, 3.8 at 9.4 eV and 3.0 at 11.0 eV.", "The remaining notes are on the crystal's structure and ground state.", "Its volume ends 6% smaller than in the measured structure from which it began. The calculation leaves out thermal and zero-point expansion."]}, "run_times": {"this_property": ["HSE06 single point with band energies (80 atoms, 8 k-points, bands at 6 k-points): 60 s on 32 vCPUs (Intel Xeon).", "r²SCAN+rVV10 single point with independent-particle optics (80 atoms, 24 k-points, 12-point k-mesh for the optics, 334 bands, k·p interpolation between the k-points): 72 s on 16 vCPUs (Intel Xeon).", "r²SCAN+rVV10 single point with independent-particle optics (80 atoms, 24 k-points, 1 k-point for the optics, 125 empty bands): 55 s on 16 vCPUs (Intel Xeon).", "Together these used 66 vCPU-minutes."]}}